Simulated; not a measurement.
{"formula": "La3Pd4Ag2", "space_group": "C2/m", "property": "Bader charges", "method": {"name": "r²SCAN, with Bader's analysis of the density", "program": "our DFT code", "known_error": "In our tests on over 100 crystals, our DFT code's and VASP's mean charges of an element differed by 0.01 e in the median, and by about 0.3 e at most, in perchlorates, where our DFT code's match a calculation with all the electrons."}, "notes": ["Sites are numbered by element in the order of the structure's list, and are given only where an element's atoms differ by 0.05 e or more.", "A Bader charge is not an oxidation state: in a salt it's usually smaller, and in an alloy it also counts how the atoms share the space.", "Our own script averages the atoms' charges, and gives any maximum of the density on a bond between two like atoms of a non-metal or metalloid to those atoms.", "Electrons between the atoms, as in an electride, count as an atom's unless the density has a maximum there."], "values": {"mean_charges_e": {"La": 1.48, "Pd": -0.88, "Ag": -0.45}, "charges_of_unlike_sites_e": {"La1": 1.57, "La2": 1.43, "Pd1": -0.98, "Pd2": -0.78}, "mean_basin_volumes_Å3": {"La": 22.7, "Pd": 23.0, "Ag": 22.3}}, "structure": {"cell": {"a": 10.017, "b": 4.66, "c": 8.82, "beta": 96.06}, "sites": [["La", "2a", 0, 0, 0], ["La", "4i", 0.3781, 0, 0.6204], ["Pd", "4i", 0.083, 0, 0.6347], ["Pd", "4i", 0.2851, 0, 0.9142], ["Ag", "4i", 0.3115, 0, 0.2281]], "relaxed_in": "r²SCAN", "starting_structure": "a calculated one from the Alexandria database"}, "ground_state": {"method": "r²SCAN", "program": "our DFT code", "energy_above_hull_meV_per_atom": 71, "magnetic_order": "none"}, "run_times": {"this_property": ["Our DFT code, r²SCAN single point with Bader charges (9 atoms, 450 k-points): 34 s on 16 vCPUs (Intel Xeon)."]}}